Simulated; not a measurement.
{"formula": "Tb5Ru19P12", "space_group": "P-62m", "property": "vacancy", "of": {"defect": "Tb vacancy", "site": ["Tb", "3g", 0.1838, 0, 0.5], "charge": 0}, "method": {"name": "r²SCAN supercell, relaxed in a fixed cell", "program": "our DFT code", "known_error": "In 25 pure metals the vacancy's energy was 0.3 eV from the measured one on average and up to 1.1 eV off; no alloy or metallic compound was checked, and of magnetic compounds only two oxides, whose O vacancies were 0.3 and 0.9 eV too high."}, "notes": ["It is in a supercell of 108 atoms that repeats every 11.9 Å.", "The 4f electrons of Tb are held in the core, so their moments are left out, and their number can't change beside a vacancy.", "In the compound the chemical potential of Tb is at most its element's, and wherever it is lower, the vacancy costs less by as much.", "An element's sites are numbered in the order in which the structure lists them.", "The remaining notes are on the crystal's structure and ground state.", "Tb is calculated as trivalent, with its 4f electrons held in the core, so their moment and levels are left out. Its PAW file is pslibrary's, regenerated with an added f projector that was set by agreement with VASP."], "values": {"formation_energy_with_its_atom_put_in_its_element_eV": 4.3, "the_same_with_no_atom_moved_eV": 4.82, "element_as": "hcp Tb (space group P6_3/mmc; taken without spin, though weak 5d moments would lower that metal by about 20 meV per atom in r²SCAN with 4f frozen)", "change_of_net_moment_without_4f_moments_muB": 0.0}, "structure": {"cell": {"a": 12.452, "c": 3.966}, "sites": [["Tb", "2c", "1/3", "2/3", 0], ["Tb", "3g", 0.1838, 0, 0.5], ["Ru", "1a", 0, 0, 0], ["Ru", "3f", 0.5548, 0, 0], ["Ru", "3g", 0.7169, 0, 0.5], ["Ru", "6j", 0.185, 0.8076, 0], ["Ru", "6k", 0.1254, 0.4922, 0.5], ["P", "3f", 0.3735, 0, 0], ["P", "3f", 0.8147, 0, 0], ["P", "6k", 0.1716, 0.6946, 0.5]], "relaxed_in": "r²SCAN", "starting_structure": "a calculated one from the Materials Project"}, "ground_state": {"method": "r²SCAN", "program": "our DFT code", "energy_above_hull_meV_per_atom": 0, "magnetic_order_without_4f_moments": "none"}, "notes_on_the_results": {"notes": ["Of the sites that DFT relaxed, the cheapest is Tb2.", "Relaxing moves the nearest atoms: 10 Ru by 0.01 to 0.32 Å inwards; 6 P by 0.07 Å outwards. The only distance that shortens by 0.4 Å or more, to under 3.6 Å, is Ru–Ru, from 3.97 to 3.38 Å.", "A learned potential (PET-OMat) gave DFT its first guesses. It also pushed the atoms around this vacancy to look for other minima, and the lowest that it reached in that way led DFT to a higher form. DFT also started from the undistorted crystal, and that gave the form that counts. Also relaxed: Tb2 from its first guess, 0.05 eV higher (its largest move is Ru's 0.71 Å and its shortest new contact is Ru–Ru at 2.68 Å); Tb2 from a pushed guess, 0.35 eV higher (its largest move is Ru's 1.95 Å and its shortest new contact is Ru–Ru at 2.94 Å); Tb1, 0.66 eV higher (its largest move is Ru's 0.07 Å). Part of that comparison is only on the relaxation's coarser k-points."]}, "run_times": {"this_property": ["The learned potential PET-OMat, relaxations of a supercell with a vacancy (107 atoms, 2 defect positions): 42 s on 16 vCPUs (Intel Xeon).", "Our DFT code, r²SCAN relaxation in a fixed cell, 6 runs (3×3×3 k-mesh): from 2.0 min (108 atoms, 5 steps) to 9.8 min (107 atoms, spin-polarised, 5 steps) on 16 vCPUs, summing to 27 min.", "Our DFT code, r²SCAN single point, 13 runs: from 56 s (36 atoms, 375 k-points) to 12 min (107 atoms, 5×5×5 k-mesh) on 16 vCPUs, summing to 59 min.", "Our DFT code, r²SCAN single point (36 atoms, 81 k-points): 75 s on 4 vCPUs (AMD EPYC).", "Together these used 23 vCPU-hours.", "Its runs, timed or not, include those on the perfect crystal, but not any shared ones behind its element's energy."]}}